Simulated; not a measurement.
{"defect": "Fe in place of Ga", "passivant": "H", "place": "2.6 Å into the amorphous InGaZnO₄ from interface 1, amorphous InGaZnO₄ under amorphous SiO₂", "stack": "amorphous SiO₂ on amorphous InGaZnO₄", "series": ["H beside an impurity on one Ga site of amorphous InGaZnO₄ (at Ga14) in a stack of amorphous SiO₂ on amorphous InGaZnO₄, by the impurity"], "model": "The clean cell has 245 atoms and is 11.0 × 11.0 Å in the plane. It repeats 14 Å of amorphous InGaZnO₄ and 12 Å of amorphous SiO₂, with no vacuum. The periodic stack has 14 Å of amorphous InGaZnO₄ and 12 Å of amorphous SiO₂, with two abrupt interfaces and no hydrogen. Both glasses were melted and quenched together, with walls to keep their cations from mixing, on the learned potential NEP89, and then annealed on the learned potential PET-MAD, while a restraint kept the layers from polarising along the normal. This one was chosen from 8 that r²SCAN relaxed, by their energies, gaps, built-in fields and odd coordinations. r²SCAN aged it by keeping whichever of 644 local disturbances lowered it, and relaxed its atoms and its period at a fixed area. The disorder of so small a cell leaves a built-in field of about 0.6 V/nm in the amorphous SiO₂, in r²SCAN. It is one model of many possible local structures.", "method": "Plane-wave PAW DFT in our DFT code, with waves that fade out about a cutoff of 510 eV and end at 561, the one k-point (¼, ¼, ¼) and 0.01 eV of Gaussian smearing. The meta-GGA r²SCAN and the screened hybrid HSE06 each relaxed all the atoms, at a fixed lattice. The learned potential PET-MAD, which knows no charge, relaxed 48 starts of the bare defect and 82 with the passivant, and proposed their forms. Rough neutral single points, and then the relaxed states' orbitals, suggested which charges could be stable with the Fermi level between about -0.3 and 2.9 eV on HSE06's scale below. No charge past ±4 was tried, nor past ±2 in a cell that differs from the clean one only by an O atom or an added H. r²SCAN relaxed the likeliest forms, and any that were built by rule, with the charge +4, +3, +2, +1, 0 or −1 when bare and +4, +3, +2, +1, 0, −1 or −2 with the passivant. In each charge that the bare defect or the passivated one held, it also relaxed any new form among the lowest two that another learned potential found from those forms and 32 or more distortions. For the bare and the passivated defect that search had two rounds, whose starts and forms are counted together, repeats included. The second had more and other distortions, and handed up to twice as many forms to r²SCAN. In the end, in the model of the images, one Gaussian and its dipole were replaced, unless that gave a lower energy, by three Gaussian charges of either sign, at the defect's centre and 4 Å above and below it, which add up to its own and are fitted to the far atoms' potential. The forms were then ranked again. HSE06 relaxed the lowest of them, and further starts. Each charge's lowest state was then solved again with a free spin and a search for lower electronic states. A charge counts only if it stays at the defect, and its periodic images are removed by this study's own solution of Komsa and Pasquarello's model for layered dielectrics. The single points are only of the charges that HSE06 holds. So small a cell can't show a shallow level. A layer's band edges are calculated apart, in the same functional on a k-mesh, and lined up by the potential at its inner atoms. They are the bulk material's, and lack a thin layer's confinement, though a monolayer's are those of the lone sheet. A crystal's have r²SCAN's shift from spin–orbit coupling, which nothing else has, and a glass's lie in the tails of its bands. No energy has vibrations or temperature.", "known_errors": "Against 10 measured activation energies of H₂'s reaction with dangling bonds and of the H's loss, with zero-point terms, HSE06 was 0.35 eV off on average (16% of their size). That missed our marks, but beat predicting no change between like cases. The others' mean misses were: HISS 0.36 eV (17%), r²SCAN 0.39 eV (18%). At the Si and Ge of a channel, its barriers counted from H₂ in the gas were on average 0.33 eV too low (21%), and its energies to free an H atom 0.48 eV too high (18%). Some of the measured barriers count from H₂ dissolved in the oxide, which could move that first error by 0.1 eV (6%) either way. Those are all in Si, SiGe, SiC or SiO₂, and no other material's, passivant's or step's energy was checked. r²SCAN's anharmonic X–H stretches were on average 2.6% from 12 measured ones, some of them on free surfaces. That failed our check, as it did no better between like cases than predicting no change. Against 10 measured levels of dangling bonds at Si and SiC under SiO₂, HSE06 was 0.58 eV off on average (28% of the gap). That failed our check, as it did no better between like cases than predicting no change. On Si its +1/0 levels were on average 0.31 eV too low (28%), and its 0/−1 levels 0.13 eV too high (12%). On SiC those of a C adatom over a second-layer C, which may not be the measured centre, were 2.01 eV too high (62%). Against 46 measured levels of main-group defects in bulk crystals, placed in the middle of such stacks' channels, HSE06 gave a value for 43, and was 0.13 eV off on average (7% of the gap). That missed our marks, but beat predicting no change between like cases. Against 24 measured levels of transition metals placed likewise, HSE06 was 0.18 eV off on average (13% of the gap). That passed our check. Against 9 measured levels in insulators, which are less surely assigned, HSE06 gave a value for 7, and was 0.54 eV off on average (8% of the insulator's calculated gap), mostly too low. That missed our marks, but beat predicting no change between like cases. Against 36 measured valence offsets at insulators, HSE06 was 0.73 eV off on average (36% of their size), mostly too low. That missed our marks, but beat predicting no change between like cases. HSE06's isotropic hyperfine couplings were a median of 22% from 9 measured ones. That missed our marks, but beat predicting no change between like cases. This stack's HSE06 barrier for holes from amorphous InGaZnO₄ into amorphous SiO₂, as a mean over its interfaces, is 0.81 eV (51%) under one laboratory's measurement. A 4×4 k-mesh moved r²SCAN's formation energies of seven defects by up to 0.03 eV (about 1%) in a stack on Si that is 12 Å wide, and a Si vacancy's by 0.18 eV (about 5%) in one of 11 Å. The search for forms had one round unless the method says two, and it can miss a lower one, above all in a glass. After one round, a harder search put some charge over 0.1 eV lower in r²SCAN in 18 of 70 random defects, by 0.55 eV on average (19% of those formation energies) and up to 1.3. After two, a third round did so in 8 of 50 others, by 0.47 eV on average (23% of those formation energies) and up to 1.0. A state with fewer than two unpaired electrons had our DFT code's light search for lower electronic states, and its standard one lowered none of 180 such states. In 139 defects, VASP's r²SCAN levels on the same structures differed by 0.02 eV on average (0.8% of the first layer's HSE06 gap). In 73 cases drawn at random, a wider search from another seed found a passivated form over 0.1 eV lower in r²SCAN for 21, by up to 3.44 eV (74% of its binding energy). In 69 cases, VASP's r²SCAN binding energy on the same structures differed by 0.03 eV on average (0.5%).", "notes": ["The lone interstitial: In HSE06's charge +1 it brings the new bonds Zn45–O140 and O225–H246.", "Bare: A level within about 1 eV of an edge of amorphous InGaZnO₄ may be that of a carrier which the glass traps by itself, beside the defect.", "With the passivant: In charge +3 and +2 the atoms ended in different forms in HSE06 and r²SCAN, so part of their difference is one of structure.", "With the passivant: In HSE06's charge +3 the stack has rebonded well beyond the defect, and an atom over 5 Å away has moved by over 1 Å. Its energy and levels include that rearrangement.", "With the passivant: A level within about 1 eV of an edge of amorphous InGaZnO₄ may be that of a carrier which the glass traps by itself, beside the defect.", "With the passivant: At a level outside the gap of amorphous InGaZnO₄, one of the two charges would in time give its carrier to those bands. It stays at the defect here, since this thin cell's gap is wider or its own atoms hold it."], "conventions": "Edges, levels and orbitals count from each functional's own valence edge of amorphous InGaZnO₄, where that layer comes nearest to the bare defect, though a lone interstitial inside that layer counts from the edge at its own place. A built-in field makes that edge vary with depth, which moves any energy that changes the charge. A binding energy is what it takes to remove the passivant, and a reaction energy is negative where passivation gives energy off. An energy at an edge or at mid-gap has the Fermi level there in amorphous InGaZnO₄, and each defect in its lowest held charge. Atoms keep their numbers in the clean stack, added ones follow those, and z runs across the layers. Each near atom is at its periodic image nearest the defect, so a bond may cross the cell's edge. An IAO charge is an atom's charge in our DFT code's intrinsic atomic orbitals.", "band_edges_eV": {"HSE06": {"amorphous InGaZnO₄": {"valence": 0.0, "conduction": 2.62}, "amorphous SiO₂": {"valence": -0.37, "conduction": 7.1}}, "HISS": {"amorphous InGaZnO₄": {"valence": 0.0, "conduction": 3.55}, "amorphous SiO₂": {"valence": -0.5, "conduction": 8.05}}, "TASK": {"amorphous InGaZnO₄": {"valence": 0.0, "conduction": 2.47}, "amorphous SiO₂": {"valence": -0.57, "conduction": 7.93}}, "r²SCAN": {"amorphous InGaZnO₄": {"valence": 0.0, "conduction": 1.51}, "amorphous SiO₂": {"valence": -0.38, "conduction": 5.99}}}, "binding_energy_eV": {"against a free H atom": {"with both in charge +2": {"HSE06": 4.82, "HISS": 5.28, "r²SCAN": 4.27}, "with both in charge +1": {"HSE06": 4.82, "HISS": 5.27, "r²SCAN": 4.21}, "with both in charge 0": {"HSE06": 2.46, "HISS": 2.75, "r²SCAN": 2.3}, "at the valence edge": {"HSE06": 4.82, "HISS": 5.47, "r²SCAN": 4.21}, "at mid-gap": {"HSE06": 4.23, "HISS": 4.29, "r²SCAN": 3.88}, "at the conduction edge": {"HSE06": 2.92, "HISS": 2.75, "r²SCAN": 3.13}}, "against interstitial H, as found at one place 6.0 Å into the amorphous InGaZnO₄": {"at the valence edge, where HSE06 gives that the charge +1": {"HSE06": -0.69, "r²SCAN": -0.41}, "at mid-gap, where HSE06 gives that the charge +1": {"HSE06": 0.03, "r²SCAN": 0.01}, "at the conduction edge, where HSE06 gives that the charge +1": {"HSE06": 0.03, "r²SCAN": 0.01}}}, "reaction_energy_at_mid-gap_eV": {"exchanging atoms with H₂ molecules": {"HSE06": -1.97, "HISS": -2.03, "r²SCAN": -1.55}}, "effect on the gap of amorphous InGaZnO₄": {"bare, it has a deep level in the gap; with the passivant, it has a deep level in the gap": ["HSE06", "HISS"], "bare, it is neutral across the gap; with the passivant, it has the charge +1 across the gap, as a fixed charge or an ionised donor": ["TASK"], "bare, it has a deep level in the gap; with the passivant, it has the charge +1 across the gap, as a fixed charge or an ionised donor": ["r²SCAN"]}, "lowest_held_charges_as_the_Fermi_level_rises_through_that_gap": {"bare": {"HSE06": ["+2", "+1", "0"], "HISS": ["+2", "+1", "0"], "TASK": ["0"], "r²SCAN": ["+1", "0"]}, "passivated": {"HSE06": ["+2", "+1"], "HISS": ["+3", "+2", "+1", "0"], "TASK": ["+1"], "r²SCAN": ["+1"]}}, "charge_transition_levels_eV": {"bare": {"+2/+1": {"HSE06": 0.13, "HISS": 0.24, "TASK": -0.52, "r²SCAN": -0.19}, "+1/0": {"HSE06": 0.72, "HISS": 0.8, "TASK": -0.04, "r²SCAN": 0.43}}, "passivated": {"+3/+2": {"HSE06": 0.0, "r²SCAN": -0.33}, "+2/+1": {"HSE06": 0.13, "HISS": 0.25, "TASK": -0.65, "r²SCAN": -0.13}, "+1/0": {"HSE06": 3.08, "HISS": 3.32, "TASK": 2.94, "r²SCAN": 2.34}}}, "agreement_of_the_functionals": {"spread_of_the_binding_energy_at_mid-gap": "0.41 eV, or 10% of HSE06's binding energy", "all_give_the_reaction_with_the_elements_one_sign": true}, "bare_at_mid-gap_in_HSE06": [{"charge": "0", "net_spin_moment_mu_B": 5, "atoms": [{"atom": "Fe246", "bonds_angstrom": {"O123": 1.862, "O130": 1.865, "O61": 1.875, "O72": 1.922}, "bond_angles_degrees": [103.4, 104.5, 105.8, 106.1, 115.6, 120.4], "iao_charge": 1.76}], "new_bonds_angstrom": {"O61–Fe246": 1.87, "O72–Fe246": 1.92, "O123–Fe246": 1.86, "O130–Fe246": 1.87}, "largest_move_of_a_host_atom_angstrom": {"within 5 Å": 0.07, "beyond": 0.03}, "hirshfeld_spins": {"Fe246": 4.15}, "hyperfine_couplings_MHz": [{"atom": "Fe246", "isotope": "Fe-57", "isotropic": -21.6, "principal_values": [-21.7, -21.7, -21.5]}, {"atom": "In30", "isotope": "In-115", "isotropic": 18.9, "principal_values": [17.4, 17.7, 21.6]}, {"atom": "O72", "isotope": "O-17", "isotropic": -15.4, "principal_values": [-19.2, -14.8, -12.2]}, {"atom": "O123", "isotope": "O-17", "isotropic": -13.9, "principal_values": [-17.5, -12.8, -11.4]}], "localised_orbitals": [{"eV": 4.35, "spin": "down", "filling": 0.0, "share_on_the_near_atoms": 0.93, "largest_shares": {"Fe246": 0.78}}, {"eV": 4.5, "spin": "down", "filling": 0.0, "share_on_the_near_atoms": 0.93, "largest_shares": {"Fe246": 0.76}}, {"eV": 4.65, "spin": "down", "filling": 0.0, "share_on_the_near_atoms": 0.61, "largest_shares": {"Fe246": 0.47}}], "included_correction_for_periodic_images_eV": 0.0}], "passivated_in_HSE06": [{"charge": "+3", "net_spin_moment_mu_B": 3, "atoms": [{"atom": "Fe246", "bonds_angstrom": {"O123": 1.641, "O61": 1.659, "O130": 1.664, "O72": 1.834}, "bond_angles_degrees": [104.1, 104.2, 106.0, 108.0, 110.5, 122.8], "iao_charge": 1.7}, {"atom": "H247", "bonds_angstrom": {"O83": 0.988}, "iao_charge": 0.37}, {"atom": "Ga5", "bonds_angstrom": {"O221": 1.864, "O224": 1.869, "O72": 1.912, "O69": 1.929}, "bond_angles_degrees": [88.6, 97.2, 107.6, 107.7, 117.2, 130.5], "iao_charge": 1.08, "iao_charge_in_the_clean_stack": 1.07}, {"atom": "O203", "bonds_angstrom": {"Ga9": 1.881, "Zn49": 1.923, "In25": 2.178}, "bond_angles_degrees": [90.3, 113.2, 136.8], "iao_charge": -0.97, "iao_charge_in_the_clean_stack": -0.91}, {"atom": "In27", "bonds_angstrom": {"O231": 2.082, "O89": 2.152, "O232": 2.226, "O225": 2.246, "O192": 2.284, "O121": 2.315}, "iao_charge": 1.18, "iao_charge_in_the_clean_stack": 1.17}, {"atom": "O221", "bonds_angstrom": {"Ga5": 1.864, "Zn58": 2.013, "Ga9": 2.058}, "bond_angles_degrees": [101.6, 120.0, 136.7], "iao_charge": -0.92, "iao_charge_in_the_clean_stack": -0.92}, {"atom": "In28", "bonds_angstrom": {"O131": 1.998, "O196": 2.149, "O127": 2.217, "O207": 2.231, "O212": 2.25}, "iao_charge": 1.31, "iao_charge_in_the_clean_stack": 1.3}, {"atom": "O136", "bonds_angstrom": {"Si157": 1.608, "In26": 2.112, "In22": 2.397}, "bond_angles_degrees": [100.3, 126.9, 132.1], "iao_charge": -0.88, "iao_charge_in_the_clean_stack": -0.87}], "new_bonds_angstrom": {"In22–O136": 2.4, "In26–O234": 2.44, "In28–O127": 2.22, "In28–O212": 2.25, "In30–O190": 2.26, "In30–O223": 2.23, "Zn54–O108": 2.15, "O61–Fe246": 1.66, "O72–Fe246": 1.83, "O83–H247": 0.99, "O123–Fe246": 1.64, "O130–Fe246": 1.66}, "broken_bonds_angstrom": {"Ga5–O203": 2.65, "In27–O221": 3.01, "In28–O136": 2.7, "In28–O223": 3.32, "In30–O123": 4.09, "In30–O176": 2.95, "Zn54–O61": 3.2}, "largest_move_of_a_host_atom_angstrom": {"within 5 Å": 0.7, "beyond": 1.51}, "hirshfeld_spins": {"Fe246": 2.49}, "hyperfine_couplings_MHz": [{"atom": "Ga11", "isotope": "Ga-69", "isotropic": 29.3, "principal_values": [26.9, 27.0, 34.0]}, {"atom": "O123", "isotope": "O-17", "isotropic": -11.8, "principal_values": [-33.4, -15.6, 13.6]}, {"atom": "O72", "isotope": "O-17", "isotropic": -24.3, "principal_values": [-31.4, -23.2, -18.4]}, {"atom": "O61", "isotope": "O-17", "isotropic": -18.0, "principal_values": [-29.2, -18.8, -6.1]}], "localised_orbitals": [{"eV": 1.27, "spin": "up", "filling": 0.0, "share_on_the_near_atoms": 0.91, "largest_shares": {"Fe246": 0.42, "O130": 0.25, "O61": 0.13}}, {"eV": 1.47, "spin": "up", "filling": 0.0, "share_on_the_near_atoms": 0.94, "largest_shares": {"Fe246": 0.42, "O123": 0.26, "O61": 0.12, "O130": 0.07}}, {"eV": 2.18, "spin": "down", "filling": 0.0, "share_on_the_near_atoms": 0.96, "largest_shares": {"Fe246": 0.68}}], "included_correction_for_periodic_images_eV": 1.02}, {"charge": "+2", "net_spin_moment_mu_B": 4, "atoms": [{"atom": "Fe246", "bonds_angstrom": {"O61": 1.697, "O123": 1.751, "O130": 1.794, "O72": 1.909}, "bond_angles_degrees": [101.3, 102.3, 105.1, 108.6, 112.7, 126.8], "iao_charge": 1.74}, {"atom": "H247", "bonds_angstrom": {"O83": 0.985}, "iao_charge": 0.36}, {"atom": "In27", "bonds_angstrom": {"O231": 2.081, "O89": 2.153, "O232": 2.225, "O121": 2.28, "O192": 2.28, "O225": 2.284}, "iao_charge": 1.17, "iao_charge_in_the_clean_stack": 1.17}, {"atom": "O221", "bonds_angstrom": {"Ga5": 1.902, "Zn58": 1.978, "Ga9": 2.046}, "bond_angles_degrees": [95.9, 127.1, 137.0], "iao_charge": -0.94, "iao_charge_in_the_clean_stack": -0.92}, {"atom": "In28", "bonds_angstrom": {"O131": 1.975, "O136": 2.129, "O196": 2.136, "O212": 2.216, "O207": 2.231}, "iao_charge": 1.3, "iao_charge_in_the_clean_stack": 1.3}, {"atom": "O223", "bonds_angstrom": {"Si147": 1.65, "Zn41": 1.937, "Zn53": 2.05}, "bond_angles_degrees": [84.9, 104.7, 128.4], "iao_charge": -1.11, "iao_charge_in_the_clean_stack": -1.01}, {"atom": "Zn53", "bonds_angstrom": {"O207": 1.865, "O243": 1.946, "O85": 1.972, "O223": 2.05}, "bond_angles_degrees": [87.0, 88.7, 105.8, 109.1, 109.6, 151.9], "iao_charge": 1.53, "iao_charge_in_the_clean_stack": 1.53}, {"atom": "O83", "bonds_angstrom": {"H247": 0.985, "Ga18": 1.888, "In25": 2.17}, "bond_angles_degrees": [91.3, 108.9, 115.7], "iao_charge": -0.74, "iao_charge_in_the_clean_stack": -0.94}], "new_bonds_angstrom": {"In28–O212": 2.22, "Zn53–O223": 2.05, "Zn54–O108": 2.17, "O61–Fe246": 1.7, "O72–Fe246": 1.91, "O83–H247": 0.98, "O123–Fe246": 1.75, "O130–Fe246": 1.79}, "broken_bonds_angstrom": {"In27–O221": 2.81, "In28–O223": 3.08, "Zn53–O83": 2.91, "Zn54–O61": 3.14}, "largest_move_of_a_host_atom_angstrom": {"within 5 Å": 0.89, "beyond": 0.73}, "hirshfeld_spins": {"Fe246": 3.42}, "hyperfine_couplings_MHz": [{"atom": "Ga11", "isotope": "Ga-69", "isotropic": 26.9, "principal_values": [25.0, 25.6, 30.2]}, {"atom": "O72", "isotope": "O-17", "isotropic": -20.0, "principal_values": [-25.5, -19.1, -15.6]}, {"atom": "O61", "isotope": "O-17", "isotropic": -13.5, "principal_values": [-24.6, -18.6, 2.7]}, {"atom": "Fe246", "isotope": "Fe-57", "isotropic": -18.1, "principal_values": [-21.8, -20.6, -11.9]}], "localised_orbitals": [{"eV": 1.49, "spin": "up", "filling": 0.0, "share_on_the_near_atoms": 0.9, "largest_shares": {"Fe246": 0.38, "O61": 0.22, "O123": 0.19, "O130": 0.08}}, {"eV": 3.12, "spin": "down", "filling": 0.0, "share_on_the_near_atoms": 0.5, "largest_shares": {"Fe246": 0.34}}, {"eV": 3.19, "spin": "down", "filling": 0.0, "share_on_the_near_atoms": 0.65, "largest_shares": {"Fe246": 0.49}}], "included_correction_for_periodic_images_eV": 0.35}, {"charge": "+1", "net_spin_moment_mu_B": 5, "atoms": [{"atom": "Fe246", "bonds_angstrom": {"O130": 1.826, "O123": 1.832, "O72": 1.91, "O61": 1.916}, "bond_angles_degrees": [102.9, 103.3, 106.9, 109.4, 109.9, 123.7], "iao_charge": 1.76}, {"atom": "H247", "bonds_angstrom": {"O61": 1.001}, "iao_charge": 0.38}, {"atom": "Zn54", "bonds_angstrom": {"O62": 1.967, "O205": 2.031, "O224": 2.102, "O108": 2.108}, "bond_angles_degrees": [81.4, 102.2, 106.6, 115.3, 117.1, 134.0], "iao_charge": 1.51, "iao_charge_in_the_clean_stack": 1.52}, {"atom": "O61", "bonds_angstrom": {"H247": 1.001, "Ga11": 1.88, "Fe246": 1.916}, "bond_angles_degrees": [103.2, 111.0, 135.8], "iao_charge": -0.86, "iao_charge_in_the_clean_stack": -0.92}], "new_bonds_angstrom": {"Zn54–O108": 2.11, "O61–Fe246": 1.92, "O61–H247": 1.0, "O72–Fe246": 1.91, "O123–Fe246": 1.83, "O130–Fe246": 1.83}, "broken_bonds_angstrom": {"Zn54–O61": 3.1}, "largest_move_of_a_host_atom_angstrom": {"within 5 Å": 0.68, "beyond": 0.15}, "hirshfeld_spins": {"Fe246": 4.14}, "hyperfine_couplings_MHz": [{"atom": "In30", "isotope": "In-115", "isotropic": 18.9, "principal_values": [17.4, 17.6, 21.7]}, {"atom": "Fe246", "isotope": "Fe-57", "isotropic": -20.5, "principal_values": [-20.6, -20.5, -20.3]}, {"atom": "O61", "isotope": "O-17", "isotropic": -15.1, "principal_values": [-20.2, -14.0, -11.0]}, {"atom": "O72", "isotope": "O-17", "isotropic": -14.4, "principal_values": [-18.2, -13.9, -11.2]}], "localised_orbitals": [{"eV": 3.92, "spin": "down", "filling": 0.0, "share_on_the_near_atoms": 0.69, "largest_shares": {"Fe246": 0.54}}, {"eV": 4.0, "spin": "down", "filling": 0.0, "share_on_the_near_atoms": 0.46, "largest_shares": {"Fe246": 0.34}}, {"eV": 4.07, "spin": "down", "filling": 0.0, "share_on_the_near_atoms": 0.9, "largest_shares": {"Fe246": 0.74}}], "included_correction_for_periodic_images_eV": 0.09, "near_atoms_angstrom": {"O61": [-0.99, -0.09, -0.15], "Fe246": [0.65, -0.86, 0.46], "H247": [-0.83, 0.8, -0.58], "O130": [1.67, 0.61, 0.84], "O72": [1.51, -1.77, -0.99], "O128": [-0.62, 2.31, -1.23], "O123": [0.1, -2.07, 1.72], "Ga11": [-2.74, 0.07, 0.52], "Zn56": [1.1, 1.27, 2.67], "In37": [0.86, 3.12, 0.01], "Ga5": [0.45, -2.56, -2.31], "O65": [-2.76, 1.84, 1.18], "O205": [-3.1, 0.96, -1.4], "Ga16": [0.02, 2.13, -2.99], "O224": [-1.03, -1.7, -3.15], "Zn54": [-2.26, -0.01, -2.97], "In36": [3.74, 0.24, 1.51], "O243": [2.81, -1.2, 2.75], "In32": [-2.76, 2.97, -1.23], "O62": [-1.28, 1.33, -4.01], "Zn53": [3.18, -2.86, 1.72], "O108": [-4.29, -0.24, -3.5]}}, {"charge": "0", "net_spin_moment_mu_B": 4, "atoms": [{"atom": "Fe246", "bonds_angstrom": {"O123": 1.9, "O130": 1.929, "O72": 2.043, "O61": 2.058}, "bond_angles_degrees": [98.4, 98.5, 101.3, 102.9, 108.3, 140.2], "iao_charge": 1.32}, {"atom": "H247", "bonds_angstrom": {"O61": 0.984}, "iao_charge": 0.37}, {"atom": "In28", "bonds_angstrom": {"O131": 2.021, "O127": 2.049, "O207": 2.145, "O196": 2.19, "O223": 2.264}, "iao_charge": 1.29, "iao_charge_in_the_clean_stack": 1.3}, {"atom": "O136", "bonds_angstrom": {"Si157": 1.619, "In26": 2.043}, "bond_angles_degrees": [124.2], "iao_charge": -0.9, "iao_charge_in_the_clean_stack": -0.87}, {"atom": "In30", "bonds_angstrom": {"O107": 1.978, "O123": 2.04, "O202": 2.074, "O176": 2.143}, "bond_angles_degrees": [85.1, 94.9, 105.8, 107.3, 112.3, 146.1], "iao_charge": 1.33, "iao_charge_in_the_clean_stack": 1.3}, {"atom": "O127", "bonds_angstrom": {"Si157": 1.588, "In28": 2.049}, "bond_angles_degrees": [125.4], "iao_charge": -0.92, "iao_charge_in_the_clean_stack": -0.91}, {"atom": "Zn54", "bonds_angstrom": {"O62": 1.957, "O205": 2.02, "O108": 2.119, "O224": 2.128}, "bond_angles_degrees": [81.5, 103.1, 106.2, 114.4, 115.9, 135.0], "iao_charge": 1.51, "iao_charge_in_the_clean_stack": 1.52}, {"atom": "O61", "bonds_angstrom": {"H247": 0.984, "Ga11": 1.853, "Fe246": 2.058}, "bond_angles_degrees": [101.4, 103.2, 134.1], "iao_charge": -0.86, "iao_charge_in_the_clean_stack": -0.92}], "new_bonds_angstrom": {"In28–O127": 2.05, "In37–O130": 2.34, "Zn54–O108": 2.12, "O61–Fe246": 2.06, "O61–H247": 0.98, "O72–Fe246": 2.04, "O123–Fe246": 1.9, "O130–Fe246": 1.93}, "broken_bonds_angstrom": {"In28–O136": 3.43, "In30–O127": 3.27, "Zn54–O61": 2.99}, "largest_move_of_a_host_atom_angstrom": {"within 5 Å": 0.64, "beyond": 1.38}, "hirshfeld_spins": {"Fe246": 3.6}, "hyperfine_couplings_MHz": [{"atom": "Fe246", "isotope": "Fe-57", "isotropic": -18.0, "principal_values": [-24.8, -22.6, -6.5]}, {"atom": "O72", "isotope": "O-17", "isotropic": -14.2, "principal_values": [-17.4, -13.6, -11.7]}, {"atom": "O61", "isotope": "O-17", "isotropic": -13.3, "principal_values": [-17.3, -11.5, -11.2]}, {"atom": "H247", "isotope": "H-1", "isotropic": 1.0, "principal_values": [-4.5, -3.3, 10.9]}], "localised_orbitals": [{"eV": 0.31, "spin": "up", "filling": 1.0, "share_on_the_near_atoms": 0.79, "largest_shares": {"Fe246": 0.42, "O123": 0.18, "O130": 0.08, "O72": 0.07}}, {"eV": 0.38, "spin": "up", "filling": 1.0, "share_on_the_near_atoms": 0.89, "largest_shares": {"Fe246": 0.51, "O130": 0.16, "O61": 0.09}}, {"eV": 0.93, "spin": "up", "filling": 1.0, "share_on_the_near_atoms": 0.9, "largest_shares": {"Fe246": 0.43, "O130": 0.16, "O123": 0.15}}, {"eV": 2.32, "spin": "down", "filling": 1.0, "share_on_the_near_atoms": 0.98, "largest_shares": {"Fe246": 0.87}}], "included_correction_for_periodic_images_eV": 0.0}], "hydrogen's_vibrations_in_r²SCAN": {"charge": "+1", "stretches_with_only_that_bond's_atoms_moving_per_cm": [{"bond": "O61–H247", "length_angstrom": 1.009, "with_H": {"harmonic": 2859}, "with_D": {"harmonic": 2081, "anharmonic_fundamental": 1814}}], "harmonic_modes_of_its_H_with_all_other_atoms_held_per_cm": [967, 1262, 2763], "their_zero_point_energy_eV": {"H": 0.309, "D": 0.219}}, "higher_forms_with_the_passivant": {"charge +3": {"r²SCAN": [{"eV_higher": 0.36, "net_spin_moment_mu_B": 1, "new_bonds_angstrom": {"In22–O136": 2.42, "In26–O234": 2.44, "In28–O127": 2.23, "In28–O212": 2.27, "In30–O190": 2.32, "In30–O223": 2.27, "Zn54–O108": 2.1, "O61–Fe246": 1.7, "O72–Fe246": 1.8, "O123–Fe246": 1.61, "O128–H247": 1.0, "O130–Fe246": 1.69}, "broken_bonds_angstrom": {"In28–O136": 2.81, "In28–O223": 3.24, "In30–O123": 3.78, "In30–O176": 2.89, "Zn54–O61": 3.14}}, {"eV_higher": 0.39, "net_spin_moment_mu_B": 1, "new_bonds_angstrom": {"In22–O136": 2.41, "In26–O234": 2.43, "In28–O127": 2.24, "In28–O212": 2.25, "In30–O190": 2.27, "In30–O223": 2.25, "Zn54–O108": 2.15, "O61–Fe246": 1.66, "O72–Fe246": 1.81, "O83–H247": 1.0, "O123–Fe246": 1.63, "O130–Fe246": 1.7}, "broken_bonds_angstrom": {"Ga5–O203": 2.46, "In27–O221": 3.02, "In28–O136": 2.64, "In28–O223": 3.29, "In30–O123": 4.01, "In30–O176": 2.92, "Zn44–O89": 2.74, "Zn54–O61": 3.1}}, {"eV_higher": 1.01, "net_spin_moment_mu_B": 1, "new_bonds_angstrom": {"Ga5–O89": 2.12, "Ga9–O231": 2.01, "In22–O136": 2.5, "In26–O234": 2.48, "In28–O127": 2.2, "Zn52–O179": 2.21, "Zn54–O108": 2.19, "O61–Fe246": 1.66, "O72–Fe246": 1.81, "O123–Fe246": 1.66, "O130–H247": 0.97, "O203–Fe246": 1.69}, "broken_bonds_angstrom": {"Ga5–O203": 2.95, "Ga9–O203": 2.96, "In25–O203": 2.62, "In27–O221": 2.74, "In28–O136": 3.28, "In30–O123": 3.56, "Zn44–O89": 3.28, "Zn54–O61": 3.32}}, {"eV_higher": 1.25, "net_spin_moment_mu_B": 1, "new_bonds_angstrom": {"Ga5–O89": 2.06, "In28–O127": 2.19, "Zn52–O179": 2.17, "Zn54–O108": 2.16, "O61–Fe246": 1.65, "O72–Fe246": 1.78, "O123–Fe246": 1.64, "O130–H247": 0.97, "O203–Fe246": 1.75}, "broken_bonds_angstrom": {"Ga5–O203": 2.97, "In25–O203": 2.77, "In28–O136": 3.24, "In30–O123": 3.57, "Zn44–O89": 3.21, "Zn54–O61": 3.17}}, {"eV_higher": 1.44, "net_spin_moment_mu_B": 1, "new_bonds_angstrom": {"In22–O136": 2.42, "In26–O234": 2.41, "In28–O127": 2.25, "In28–O212": 2.27, "In30–O190": 2.27, "In30–O223": 2.23, "Zn53–O123": 2.11, "Zn54–O108": 2.11, "O61–Fe246": 1.85, "O61–H247": 0.98, "O72–Fe246": 1.77, "O123–Fe246": 1.7, "O130–Fe246": 1.69}, "broken_bonds_angstrom": {"Ga5–O203": 2.62, "In28–O136": 2.72, "In28–O223": 3.26, "In30–O123": 4.33, "In30–O176": 3.02, "Zn44–O89": 2.8, "Zn54–O61": 4.0}}]}, "charge +2": {"HSE06": [{"eV_higher": 0.04, "net_spin_moment_mu_B": 4, "new_bonds_angstrom": {"Zn54–O108": 2.11, "O61–Fe246": 1.85, "O61–H247": 1.02, "O72–Fe246": 1.85, "O123–Fe246": 1.73, "O130–Fe246": 1.71}, "broken_bonds_angstrom": {"Zn54–O61": 3.26}}, {"eV_higher": 0.08, "net_spin_moment_mu_B": 4, "new_bonds_angstrom": {"In22–O136": 2.43, "In26–O234": 2.46, "In28–O127": 2.22, "In28–O212": 2.26, "In30–O190": 2.38, "In30–O223": 2.24, "Zn54–O108": 2.11, "O61–Fe246": 1.88, "O61–H247": 1.01, "O72–Fe246": 1.84, "O123–Fe246": 1.67, "O130–Fe246": 1.75}, "broken_bonds_angstrom": {"In28–O136": 2.84, "In28–O223": 3.25, "In30–O123": 3.58, "In30–O176": 2.83, "Zn54–O61": 3.2}}], "r²SCAN": [{"eV_higher": 0.03, "net_spin_moment_mu_B": 4, "new_bonds_angstrom": {"In28–O212": 2.23, "Zn53–O223": 2.09, "Zn54–O108": 2.17, "O61–Fe246": 1.71, "O72–Fe246": 1.91, "O83–H247": 0.99, "O123–Fe246": 1.76, "O130–Fe246": 1.8}, "broken_bonds_angstrom": {"In27–O221": 2.81, "In28–O223": 3.03, "Zn53–O83": 2.8, "Zn54–O61": 3.13}}, {"eV_higher": 0.06, "net_spin_moment_mu_B": 4, "new_bonds_angstrom": {"In22–O136": 2.41, "In26–O234": 2.44, "In28–O127": 2.22, "In28–O212": 2.28, "In30–O190": 2.39, "In30–O223": 2.27, "Zn54–O108": 2.1, "O61–Fe246": 1.87, "O61–H247": 1.02, "O72–Fe246": 1.85, "O123–Fe246": 1.68, "O130–Fe246": 1.76}, "broken_bonds_angstrom": {"In28–O136": 2.82, "In28–O223": 3.18, "In30–O123": 3.54, "In30–O176": 2.75, "Zn54–O61": 3.19}}, {"eV_higher": 0.1, "net_spin_moment_mu_B": 4, "new_bonds_angstrom": {"In22–O136": 2.39, "In26–O234": 2.43, "In28–O127": 2.22, "In28–O212": 2.29, "In30–O190": 2.32, "In30–O223": 2.25, "Zn53–O123": 2.16, "Zn54–O108": 2.16, "O61–Fe246": 1.75, "O72–Fe246": 1.93, "O83–H247": 0.99, "O123–Fe246": 1.73, "O130–Fe246": 1.75}, "broken_bonds_angstrom": {"Ga5–O203": 2.41, "In27–O221": 2.93, "In28–O136": 2.84, "In28–O223": 3.14, "In30–O123": 4.17, "In30–O176": 2.75, "Zn54–O61": 3.03}}, {"eV_higher": 0.22, "net_spin_moment_mu_B": 4, "new_bonds_angstrom": {"In28–O212": 2.34, "Zn54–O108": 2.16, "O61–Fe246": 1.73, "O72–Fe246": 1.85, "O123–Fe246": 1.88, "O123–H247": 0.99, "O130–Fe246": 1.72}, "broken_bonds_angstrom": {"In28–O223": 2.8, "In30–O123": 2.89, "Zn54–O61": 2.9}}, {"eV_higher": 0.33, "net_spin_moment_mu_B": 4, "new_bonds_angstrom": {"Zn54–O108": 2.14, "O61–Fe246": 1.69, "O72–Fe246": 1.87, "O123–Fe246": 1.73, "O130–Fe246": 1.94, "O130–H247": 0.99}, "broken_bonds_angstrom": {"Zn54–O61": 3.18, "Zn56–O130": 3.0}}, {"eV_higher": 0.79, "net_spin_moment_mu_B": 2, "new_bonds_angstrom": {"In22–O136": 2.41, "In26–O234": 2.44, "In28–O127": 2.22, "In28–O212": 2.29, "In30–O190": 2.32, "In30–O223": 2.24, "Zn53–O123": 2.15, "Zn54–O108": 2.15, "O61–Fe246": 1.7, "O72–Fe246": 1.87, "O83–H247": 0.99, "O123–Fe246": 1.71, "O130–Fe246": 1.78}, "broken_bonds_angstrom": {"Ga5–O203": 2.45, "In27–O221": 2.92, "In28–O136": 2.81, "In28–O223": 3.17, "In30–O123": 4.23, "In30–O176": 2.77, "Zn44–O89": 2.56, "Zn54–O61": 3.21}}, {"eV_higher": 1.16, "net_spin_moment_mu_B": 0, "new_bonds_angstrom": {"In22–O136": 2.45, "In26–O234": 2.44, "In28–O127": 2.22, "In28–O212": 2.28, "In30–O190": 2.38, "In30–O223": 2.27, "Zn54–O108": 2.13, "O61–Fe246": 1.76, "O72–Fe246": 1.82, "O123–Fe246": 1.65, "O128–H247": 1.02, "O130–Fe246": 1.74}, "broken_bonds_angstrom": {"In28–O136": 2.86, "In28–O223": 3.19, "In30–O123": 3.71, "In30–O176": 2.75, "Zn54–O61": 2.99}}]}, "charge +1": {"r²SCAN": [{"eV_higher": 0.12, "net_spin_moment_mu_B": 5, "new_bonds_angstrom": {"In22–O136": 2.49, "In28–O127": 2.08, "Zn54–O108": 2.1, "O61–Fe246": 1.92, "O61–H247": 1.01, "O72–Fe246": 1.91, "O123–Fe246": 1.84, "O130–Fe246": 1.84}, "broken_bonds_angstrom": {"In28–O136": 3.33, "In30–O127": 3.03, "Zn54–O61": 3.08}}, {"eV_higher": 0.3, "net_spin_moment_mu_B": 5, "new_bonds_angstrom": {"In28–O212": 2.22, "Zn53–O223": 2.05, "O61–Fe246": 1.87, "O72–Fe246": 1.92, "O83–H247": 0.99, "O123–Fe246": 1.87, "O130–Fe246": 1.88}, "broken_bonds_angstrom": {"In27–O221": 2.72, "In28–O223": 3.03, "Zn53–O83": 2.93}}, {"eV_higher": 0.56, "net_spin_moment_mu_B": 5, "new_bonds_angstrom": {"In22–O136": 2.4, "In26–O234": 2.41, "In28–O127": 2.22, "In28–O212": 2.37, "In30–O190": 2.49, "In30–O223": 2.33, "Zn53–O123": 2.02, "Zn54–O108": 2.19, "O61–Fe246": 1.86, "O72–Fe246": 1.93, "O83–H247": 0.99, "O123–Fe246": 1.85, "O130–Fe246": 1.89}, "broken_bonds_angstrom": {"In27–O221": 2.84, "In28–O136": 2.92, "In28–O223": 2.93, "In30–O123": 4.03, "Zn54–O61": 2.95}}, {"eV_higher": 0.78, "net_spin_moment_mu_B": 5, "new_bonds_angstrom": {"In22–O136": 2.43, "In26–O234": 2.45, "In28–O127": 2.22, "In28–O212": 2.38, "In30–O223": 2.36, "Zn53–O123": 2.14, "Zn54–O108": 2.13, "O61–Fe246": 1.85, "O72–Fe246": 1.94, "O123–Fe246": 1.81, "O128–H247": 1.06, "O130–Fe246": 1.89}, "broken_bonds_angstrom": {"In28–O136": 3.0, "In28–O223": 2.93, "In30–O123": 3.82, "Zn54–O61": 2.99}}, {"eV_higher": 1.13, "net_spin_moment_mu_B": 3, "new_bonds_angstrom": {"In22–O136": 2.46, "In28–O127": 2.18, "Zn54–O108": 2.12, "O61–Fe246": 1.95, "O61–H247": 1.0, "O72–Fe246": 2.01, "O123–Fe246": 1.76, "O130–Fe246": 1.79}, "broken_bonds_angstrom": {"In28–O136": 3.11, "Zn54–O61": 3.2}}, {"eV_higher": 2.41, "net_spin_moment_mu_B": 1, "new_bonds_angstrom": {"In22–O136": 2.44, "In26–O234": 2.45, "In28–O127": 2.22, "In28–O212": 2.39, "In30–O223": 2.35, "Zn53–O123": 2.19, "Zn54–O108": 2.13, "O61–Fe246": 1.81, "O72–Fe246": 1.98, "O123–Fe246": 1.78, "O128–H247": 1.04, "O130–Fe246": 1.85}, "broken_bonds_angstrom": {"Ga7–O68": 2.49, "In28–O136": 3.0, "In28–O223": 2.93, "In30–O123": 3.81, "Zn54–O61": 3.02}}, {"eV_higher": 3.2, "net_spin_moment_mu_B": 3, "new_bonds_angstrom": {"Zn54–O108": 2.17, "O61–Fe246": 1.69, "O72–Fe246": 2.07, "O123–Fe246": 1.77, "O130–Fe246": 1.77, "Fe246–H247": 1.5}, "broken_bonds_angstrom": {"Zn54–O61": 3.11}}, {"eV_higher": 3.57, "net_spin_moment_mu_B": 1, "new_bonds_angstrom": {"Zn54–O108": 2.17, "O61–Fe246": 1.7, "O72–Fe246": 2.17, "O123–Fe246": 1.72, "O130–Fe246": 1.67, "Fe246–H247": 1.47}, "broken_bonds_angstrom": {"Zn54–O61": 2.99}}, {"eV_higher": 3.71, "net_spin_moment_mu_B": 5, "new_bonds_angstrom": {"In28–O212": 2.3, "Zn49–O61": 2.2, "Zn52–O188": 2.24, "Zn54–O108": 2.28, "O61–Fe246": 1.85, "O72–Fe246": 1.99, "O123–Fe246": 1.88, "O130–Fe246": 1.86, "Fe246–H247": 1.53}, "broken_bonds_angstrom": {"In28–O223": 2.83, "Zn54–O61": 2.63}}]}, "charge 0": {"r²SCAN": [{"eV_higher": 0.35, "net_spin_moment_mu_B": 4, "new_bonds_angstrom": {"In28–O127": 2.06, "Zn54–O108": 2.16, "O61–Fe246": 2.06, "O61–H247": 0.98, "O72–Fe246": 2.01, "O123–Fe246": 1.89, "O130–Fe246": 1.87}, "broken_bonds_angstrom": {"In28–O136": 3.42, "In30–O127": 3.25, "Zn54–O61": 2.97}}, {"eV_higher": 1.34, "net_spin_moment_mu_B": 4, "new_bonds_angstrom": {"O61–Fe246": 1.91, "O72–Fe246": 1.99, "O123–Fe246": 1.86, "O130–Fe246": 1.86, "Fe246–H247": 1.53}}, {"eV_higher": 1.89, "net_spin_moment_mu_B": 2, "new_bonds_angstrom": {"Zn49–O61": 2.18, "Zn54–O108": 2.23, "O61–Fe246": 1.81, "O72–Fe246": 2.14, "O123–Fe246": 1.8, "O130–Fe246": 1.77, "Fe246–H247": 1.48}, "broken_bonds_angstrom": {"Zn54–O61": 2.83}}, {"eV_higher": 2.46, "net_spin_moment_mu_B": 0, "new_bonds_angstrom": {"In22–O136": 2.47, "In28–O127": 2.06, "Zn54–O108": 2.12, "O61–Fe246": 1.89, "O61–H247": 1.0, "O72–Fe246": 1.91, "O123–Fe246": 1.85, "O130–Fe246": 1.85}, "broken_bonds_angstrom": {"In28–O136": 3.39, "In30–O127": 3.21, "Zn54–O61": 3.16}}, {"eV_higher": 2.63, "net_spin_moment_mu_B": 0, "new_bonds_angstrom": {"Zn54–O108": 2.23, "Zn56–H247": 1.95, "O61–Fe246": 1.72, "O72–Fe246": 2.18, "O123–Fe246": 1.74, "O130–Fe246": 1.78, "Fe246–H247": 1.48}, "broken_bonds_angstrom": {"Zn54–O61": 2.84}}, {"eV_higher": 3.15, "net_spin_moment_mu_B": 0, "new_bonds_angstrom": {"In22–O136": 2.45, "In26–O234": 2.46, "In28–O127": 2.23, "In28–O212": 2.32, "In30–O190": 2.49, "In30–O223": 2.26, "Zn53–O123": 2.16, "Zn54–O108": 2.13, "O61–Fe246": 1.93, "O61–H247": 1.0, "O72–Fe246": 1.83, "O123–Fe246": 1.73, "O130–Fe246": 1.79}, "broken_bonds_angstrom": {"In28–O136": 2.93, "In28–O223": 3.12, "In30–O123": 3.91, "In30–O176": 2.59, "Zn54–O61": 3.07}}]}}, "charges_tried_and_not_held_with_the_passivant": {"HSE06": {"+4": "the charge or a change of bonds went elsewhere in the stack", "−1": "an electron lay in the stack's own empty states, wholly or in part"}, "r²SCAN": {"−2": "an electron lay in the stack's own empty states, wholly or in part"}}, "run_times": ["r²SCAN relaxation in our DFT code, 134 runs (245 to 246 atoms): 71 to 3,564 s each on 16 vCPUs (AMD EPYC, AMD EPYC 9R45, Intel Xeon, Intel Xeon 6975P-C, Intel Xeon Platinum 8488C).", "search of the defect's forms with the learned potential PET-MAD, 6 runs (245 to 246 atoms): 244 to 690 s each on 16 vCPUs (AMD EPYC, Intel Xeon).", "r²SCAN single point with a search for lower states in our DFT code, 17 runs (245 to 246 atoms): 120 to 2,996 s each on 16 vCPUs (AMD EPYC, AMD EPYC 9755, Intel Xeon, Intel Xeon Platinum 8488C).", "r²SCAN rough single points on the proposed forms in our DFT code, 18 runs (245 to 246 atoms): 36 to 294 s each on 16 vCPUs (AMD EPYC, AMD EPYC 9755, AMD EPYC 9R45, Intel Xeon, Intel Xeon 6975P-C, Intel Xeon Platinum 8375C).", "relaxations with a learned potential, and not DFT, 21 runs (245 to 246 atoms): 5 to 19 s each on one shared H100.", "r²SCAN single point with a search for lower states in our DFT code, 13 runs (245 to 246 atoms): 21 to 42 s each on one H100.", "r²SCAN relaxation in our DFT code, 24 runs (245 to 246 atoms): 12 to 34 s each on one H100.", "HSE06 relaxation in our DFT code, 6 runs (245 to 246 atoms): 16 to 69 s each on one H200.", "HSE06 single point with a search for lower states in our DFT code, 2 runs (245 to 246 atoms): 36 to 39 s each on one H200.", "HSE06 relaxation in our DFT code, 16 runs (245 to 246 atoms): 30 to 103 s each on one H100.", "HSE06 single point with a search for lower states in our DFT code, 9 runs (245 to 246 atoms): 37 to 99 s each on one H100.", "HISS single point with a search for lower states in our DFT code, 7 runs (245 to 246 atoms): 80 to 122 s each on one H100.", "HISS single point with a search for lower states in our DFT code (245 atoms): 61 s on one H200.", "TASK single point with a search for lower states in our DFT code, 7 runs (245 to 246 atoms): 19 to 31 s each on one H100.", "TASK single point with a search for lower states in our DFT code (245 atoms): 119 s on 16 vCPUs (AMD EPYC).", "r²SCAN displacements of hydrogen in our DFT code (246 atoms): 1,374 s on 16 vCPUs (AMD EPYC 9755)."]}